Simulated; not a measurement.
{"formula": "Sc3PN", "space_group": "Cmcm", "property": "surface energy and work function", "of": {"face": "(1 3 0)", "termination": "P, with Sc at 0.14 Å beneath it as cut"}, "method": {"name": "r²SCAN on a slab", "program": "dft", "known_error": "In our r²SCAN tests on four faces of Fe and Ni, work functions were 0.25 to 1.0 eV too low, and Fe's mean surface energy matched measurement; other magnets' are untested."}, "notes": ["The slab was started in the crystal's magnetic order, and no other was tried at the face.", "The surface stress is rough: in our test on one face of a metal, it went from 0.8 to 1.9 N/m with the mesh and the thickness.", "The cut breaks 28.6 Sc–Sc (2.94 to 3.46 Å), 9.5 Sc–P (2.66 to 2.75 Å) and 6.4 Sc–N (2.27 Å) bonds per nm², for the two new faces together.", "The slab is bare and stoichiometric. A learned potential (PET-OMat) chose its cut and starting positions, from which r²SCAN relaxed it. A reconstruction may have been missed, and no other thickness was tried."], "caution": "The crystal's structure or ground state is in some doubt; see the notes after the results.", "values": {"surface_energy_J_per_m2": 1.14, "work_function_eV": 3.16, "tensile_surface_stress_averaged_over_directions_N_per_m": 1.7, "outer_atoms_move_out_from_slab_middle_A": {"P": 0.05}}, "structure": {"cell": {"a": 3.464, "b": 10.921, "c": 8.338}, "sites": [["Sc", "4c", 0, 0.0616, 0.25], ["Sc", "8f", 0, 0.3715, 0.0528], ["P", "4c", 0, 0.7466, 0.25], ["N", "4a", 0, 0, 0]], "relaxed_in": "r²SCAN", "starting_structure": "a calculated one, made by putting other elements into a structure from the Materials Project or the Crystallography Open Database and relaxing it with the learned potential PET-OMat", "slab": {"atoms": 50, "thickness_A": 12.5, "surface_cell": {"a": 7.54, "b": 8.34, "gamma": 90.0}}}, "ground_state": {"method": "r²SCAN", "program": "dft", "energy_above_hull_meV_per_atom": 49, "magnetic_order": "ferromagnetic", "kind_of_order_is_decided_in_this_method": false}, "notes_on_the_results": {"notes": ["The remaining notes are on the crystal's structure and ground state.", "The magnetic order is undecided, since the lowest states are too close to rank with confidence. DFT often gives a metal weak moments that the real one lacks, so this one's may not be real."]}, "run_times": {"this_property": ["The learned potential PET-OMat, first guess at the structure, which DFT may not use (10 atoms): 10 s on 4 vCPUs (AMD EPYC).", "The learned potential PET-OMat, screening and relaxations of candidate slabs, 3 runs (at most 96 atoms): from 25 s (1 face) to 2.1 min (14 faces) on 16 vCPUs, summing to 3.1 min.", "r²SCAN relaxation in a fixed cell, 4 runs (spin-polarised, cell with vacuum): from 71 s (50 atoms, 25 k-points, 5 steps) to 5.2 min (40 atoms, 44 k-points, 6 steps) on 16 vCPUs, summing to 12 min.", "r²SCAN single point, 8 runs (spin-polarised): from 48 s (10 atoms, 1,456 k-points) to 5.6 min (20 atoms, 256 k-points, cell with vacuum) on 16 vCPUs, summing to 21 min.", "Together these used 9.6 vCPU-hours.", "These runs were for 4 cuts of its faces together."]}}